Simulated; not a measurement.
{"material": "amorphous Si₆₃C₂₈N₉ at 2.342 g/cm³", "family": "covalent amorphous films", "design": {"base": "Si", "second": "N", "second_percent": 9, "third": "C", "third_percent": 28, "fourth": null, "fourth_percent": 0, "packing": 92}, "nominal_atomic_percent": {"C": 28.0, "N": 9.0, "Si": 63.0}, "method": "One cell of this glass, which learned potentials quenched from the melt and DFT then relaxed. One cell's values scatter about the glass's. Springs hindered gas molecules from forming while it was hot, and where there is Si they also hinder any O from bonding to C or H. The density is an input. So fast a quench leaves far more dangling bonds than a real film has, and the composition may really crystallise or unmix. VASP then calculated the cells in r²SCAN+rVV10 at one k-point, without spin. A cell counts as relaxed if no force is over 0.15 eV/Å. A learned potential proposes how the ions follow a strain or a field, and directions in which it slides are pinned. That can leave one cell's modulus a fifth too high. The moduli are Voigt's averages, an upper bound. Neighbours are counted within 0.4 Å of the sum of their covalent radii but not across four-membered rings, and their means are over the atoms other than hydrogen. The mean bond length averages each kind of bond's median, and leaves out bonds to hydrogen. The formation energy is from the elements' crystals and molecules, whose runs had their own cutoff and k-meshes, with no correction. The electrons' responses are plain r²SCAN's. The spectrum is of independent electrons on a finer mesh, with the empty bands raised by HSE06's shift. The index is at 633 nm, from ε∞ in a finite field, with that spectrum's dispersion. A defect's absorption can pull a cell's index below √ε∞.", "check_against_measurements": {"summary": "Against measurements on deposited films, at their measured densities, this method's mean error, and its root-mean-square error in a change, were: Young's modulus 15% high and 31% (9 cases, and 4 with no value); index 31% high and 76% (10 cases, and 7 with no value); dielectric constant κ 4% low and 23% (13 cases, and 1 with no value). Over amorphous materials of all sorts, they were 1% high and 2% for 50 bond lengths, and 1% high and 13% for 53 coordination numbers. The index did no better than predicting no change. No formation energy or thermal conductivity was compared.", "properties": {"Young's modulus": {"bar": "missed, with an error in a change of 31%, against a bar of 22% and 143% for predicting no change", "least_change_taken_as_resolved": "37%"}, "dielectric constant κ": {"bar": "missed, with an error in a change of 23%, against a bar of 15% and 40% for predicting no change", "least_change_taken_as_resolved": "27%"}, "mean bond length": {"bar": "missed, with an error in a change of 2.7% among films, against a bar of 2% and 22% for predicting no change", "least_change_taken_as_resolved": "4%"}, "mean coordination number": {"bar": "missed, with an error in a change of 13% (15% among films), against a bar of 10% and 69% for predicting no change", "least_change_taken_as_resolved": "17%"}}, "failed": {"refractive index": "an error in a change of 76%, against a bar of 3.5% and 18% for predicting no change"}}, "atoms_in_the_cell": {"C": 28, "N": 10, "Si": 64}, "density_g_per_cm3": 2.342, "youngs_modulus_gpa": 146.828, "mean_coordination": 3.706, "mean_bond_length_angstrom": 2.022, "formation_energy_ev_per_atom": 0.092, "pressure_gpa": -7.31, "bulk_modulus_gpa": 67.324, "shear_modulus_gpa": 64.596, "hse06_gap_between_levels_at_gamma_ev": 0.356, "failures": ["It gave no response to a field. Its gap in r²SCAN is under 0.25 eV, which is too narrow for a finite field."], "structure_from_the_learned_potential": {"cubic_cell_side_angstrom": 11.726, "positions_angstrom": {"C": [[10.283, 8.289, 6.447], [10.495, 5.109, 1.911], [10.537, 2.634, 9.062], [3.356, 6.143, 7.352], [1.3, 1.485, 7.496], [2.451, 5.083, 9.755], [8.764, 6.296, 9.058], [7.934, 6.204, 6.252], [1.113, 4.154, 6.905], [10.43, 2.184, 6.32], [7.923, 3.116, 1.915], [3.683, 5.866, 4.089], [0.025, 9.525, 4.038], [10.048, 7.451, 3.951], [4.553, 7.508, 10.494], [1.144, 6.938, 2.499], [1.191, 4.139, 3.737], [11.103, 5.491, 10.632], [6.167, 5.62, 8.707], [4.08, 3.142, 8.152], [7.63, 8.894, 7.881], [8.336, 4.192, 10.685], [1.562, 7.447, 11.382], [10.557, 2.644, 0.318], [0.462, 6.909, 8.326], [5.655, 4.495, 5.89], [10.406, 5.021, 5.055], [8.031, 3.434, 4.654]], "N": [[5.789, 1.523, 6.317], [3.116, 8.561, 5.391], [5.557, 2.452, 3.581], [7.924, 1.392, 11.034], [7.539, 0.49, 4.167], [1.318, 4.478, 0.768], [3.358, 2.932, 5.293], [8.084, 3.593, 7.597], [1.03, 6.74, 5.407], [10.494, 2.626, 3.344]], "Si": [[7.466, 6.955, 7.869], [6.564, 9.755, 6.48], [10.199, 3.765, 10.547], [5.169, 3.915, 11.715], [5.837, 6.114, 10.569], [3.493, 0.595, 1.172], [0.483, 4.969, 5.292], [0.113, 10.035, 2.172], [0.507, 2.435, 3.134], [1.036, 10.924, 4.844], [10.864, 0.755, 9.598], [3.499, 3.499, 9.991], [10.046, 11.272, 7.803], [4.824, 4.897, 7.515], [9.624, 0.985, 11.609], [1.472, 0.469, 9.126], [10.002, 9.163, 4.675], [8.225, 6.129, 10.966], [5.415, 1.775, 8.03], [10.306, 6.3, 0.446], [2.947, 6.845, 5.602], [3.373, 7.852, 0.308], [7.825, 4.654, 8.949], [1.225, 5.545, 11.087], [4.669, 9.451, 10.066], [3.02, 4.012, 3.883], [4.38, 2.769, 2.241], [2.086, 9.528, 6.473], [7.409, 0.865, 9.353], [6.065, 8.616, 4.401], [6.894, 0.257, 5.756], [8.325, 10.673, 3.544], [6.547, 10.222, 8.797], [3.729, 9.091, 3.77], [2.289, 11.008, 2.796], [9.84, 11.304, 1.85], [11.621, 0.635, 6.368], [2.32, 1.659, 11.037], [9.821, 3.329, 1.879], [7.379, 2.978, 0.027], [0.348, 7.885, 1.026], [0.722, 2.776, 0.696], [9.669, 5.782, 3.389], [4.401, 10.095, 0.563], [3.073, 7.107, 2.642], [2.554, 2.828, 6.86], [10.553, 6.701, 9.236], [3.38, 6.771, 9.216], [9.545, 8.997, 8.029], [9.566, 6.659, 5.695], [5.628, 5.878, 4.487], [0.224, 7.644, 3.934], [7.565, 4.725, 3.238], [1.509, 8.036, 9.565], [0.639, 5.151, 2.234], [2.545, 10.022, 8.806], [7.491, 4.414, 6.134], [0.361, 7.896, 6.766], [7.294, 2.173, 3.492], [11.681, 2.842, 7.577], [1.689, 5.453, 8.068], [5.102, 2.809, 5.247], [9.143, 2.219, 7.805], [9.862, 3.227, 4.872]]}}, "structure_relaxed_by_dft": {"cubic_cell_side_angstrom": 11.726, "positions_angstrom": {"C": [[10.281, 8.297, 6.466], [10.501, 5.128, 1.906], [10.543, 2.632, 9.059], [3.363, 6.142, 7.342], [1.29, 1.46, 7.484], [2.448, 5.078, 9.749], [8.763, 6.275, 9.031], [7.893, 6.212, 6.208], [1.12, 4.157, 6.889], [10.462, 2.206, 6.293], [7.91, 3.154, 1.932], [3.718, 5.873, 4.081], [0.004, 9.539, 4.046], [10.041, 7.456, 3.969], [4.537, 7.49, 10.499], [1.149, 6.959, 2.5], [1.205, 4.14, 3.732], [11.104, 5.489, 10.627], [6.162, 5.586, 8.708], [4.061, 3.132, 8.145], [7.606, 8.882, 7.891], [8.337, 4.196, 10.692], [1.555, 7.455, 11.376], [10.533, 2.635, 0.317], [0.464, 6.897, 8.315], [5.66, 4.465, 5.895], [10.416, 5.042, 5.056], [8.047, 3.437, 4.654]], "N": [[5.845, 1.514, 6.354], [3.17, 8.58, 5.399], [5.568, 2.421, 3.593], [7.904, 1.401, 11.095], [7.602, 0.507, 4.194], [1.313, 4.488, 0.761], [3.371, 2.917, 5.302], [8.111, 3.584, 7.583], [1.049, 6.761, 5.397], [10.483, 2.642, 3.334]], "Si": [[7.442, 6.938, 7.852], [6.625, 9.795, 6.474], [10.197, 3.77, 10.543], [5.155, 3.895, 11.699], [5.842, 6.113, 10.566], [3.486, 0.567, 1.134], [0.497, 4.975, 5.282], [0.087, 10.035, 2.167], [0.493, 2.431, 3.117], [1.021, 10.923, 4.851], [10.801, 0.748, 9.562], [3.473, 3.48, 9.98], [9.869, 11.339, 7.713], [4.819, 4.86, 7.52], [9.604, 0.99, 11.618], [1.423, 0.444, 9.122], [9.986, 9.167, 4.694], [8.231, 6.129, 10.937], [5.326, 1.655, 8.072], [10.304, 6.313, 0.445], [2.975, 6.858, 5.604], [3.357, 7.872, 0.303], [7.826, 4.626, 8.947], [1.221, 5.548, 11.08], [4.643, 9.438, 10.072], [3.04, 4.016, 3.894], [4.396, 2.758, 2.258], [2.109, 9.533, 6.473], [7.383, 0.892, 9.433], [6.131, 8.84, 4.274], [7.069, 0.318, 5.862], [8.222, 10.615, 3.603], [6.489, 10.217, 8.785], [3.75, 9.14, 3.762], [2.27, 11.004, 2.785], [9.742, 11.09, 1.7], [11.594, 0.634, 6.342], [2.269, 1.65, 11.026], [9.811, 3.356, 1.876], [7.375, 3.004, 0.054], [0.34, 7.896, 1.018], [0.711, 2.785, 0.692], [9.68, 5.789, 3.392], [4.487, 10.08, 0.596], [3.093, 7.121, 2.636], [2.547, 2.813, 6.868], [10.547, 6.692, 9.228], [3.369, 6.756, 9.211], [9.529, 8.99, 8.074], [9.566, 6.666, 5.7], [5.674, 5.837, 4.498], [0.233, 7.657, 3.939], [7.591, 4.713, 3.26], [1.5, 8.031, 9.55], [0.649, 5.166, 2.232], [2.533, 10.025, 8.806], [7.499, 4.404, 6.137], [0.369, 7.896, 6.76], [7.312, 2.166, 3.505], [11.698, 2.848, 7.571], [1.696, 5.449, 8.052], [5.12, 2.777, 5.271], [9.175, 2.214, 7.761], [9.878, 3.243, 4.864]]}}, "run_times": ["melt and quenches on learned NEPs in LAMMPS, and an anneal on PET-MAD-S 1.6, 6 runs (98 to 102 atoms): 4,194 to 4,404 s each on 4 vCPUs (AMD EPYC).", "r²SCAN+rVV10 relaxation in VASP, 6 runs (98 to 102 atoms): 348 to 1,273 s each on 16 vCPUs (AMD EPYC).", "r²SCAN response to a field in VASP, 2 runs (98 atoms): 969 to 2,167 s each on 16 vCPUs (AMD EPYC, Intel Xeon).", "r²SCAN+rVV10 force constants in VASP, 2 runs (98 atoms): 649 to 733 s each on 16 vCPUs (AMD EPYC).", "r²SCAN+rVV10 elastic constants in VASP, 6 runs (98 to 102 atoms): 744 to 1,563 s each on 16 vCPUs (AMD EPYC, Intel Xeon).", "HSE06 levels in VASP, 4 runs (98 to 102 atoms): 95 to 789 s each on 16 vCPUs (AMD EPYC, Intel Xeon).", "r²SCAN optical spectrum in VASP, 4 runs (98 to 102 atoms): 480 to 633 s each on 16 vCPUs (AMD EPYC, Intel Xeon).", "r²SCAN response to a field in VASP, with no result, 2 runs: 80 to 107 s each on 16 vCPUs (AMD EPYC)."]}